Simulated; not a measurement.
{"formula": "BaCu(CO3)2", "space_group": "P-1", "property": "band gap", "method": {"name": "HSE06, without phonons or spin–orbit coupling", "program": "dft", "known_error": "In our tests on nine magnetic oxides of copper, HSE06's gap was always wider than the measured one, by 1.4 eV on average."}, "notes": ["Whether the gap is direct is judged in the zone of the magnetic cell, which is twice as large as the crystal's primitive cell and folds its bands.", "Excitations within a partly filled d shell can absorb light far below this gap.", "The remaining notes are on the crystal's structure and ground state.", "r²SCAN can choose the wrong magnetic order, or give one to a crystal that really has none."], "values": {"band_gap_eV": 3.94, "gap_type": "indirect", "least_direct_gap_eV": 4.05, "sizes_of_the_largest_moments_within_atomic_spheres_μB": {"Cu": 0.76}}, "structure": {"cell": {"a": 4.684, "b": 5.237, "c": 6.278, "alpha": 73.63, "beta": 69.98, "gamma": 67.86}, "sites": [["Ba", "1a", 0, 0, 0], ["Cu", "1h", 0.5, 0.5, 0.5], ["C", "2i", 0.1693, 0.3441, 0.2709], ["O", "2i", 0.1197, 0.5882, 0.7519], ["O", "2i", 0.2436, 0.5428, 0.3023], ["O", "2i", 0.3626, 0.1037, 0.247]], "relaxed_in": "r²SCAN", "starting_structure": "a calculated one from the Alexandria database"}, "ground_state": {"method": "r²SCAN", "program": "dft", "energy_above_hull_meV_per_atom": 17, "band_gap_eV": 1.66, "magnetic_order": "antiferromagnetic"}, "notes_on_the_results": {"notes": ["The remaining notes are on the crystal's structure and ground state.", "The crystal's relaxation began in space group R-3 with 10 atoms in the primitive cell, and didn't keep that symmetry."]}, "run_times": {"this_property": ["HSE06 single point with band energies (20 atoms, 36 k-points, bands at 10 k-points, spin-polarised): 52 s on 16 vCPUs (AMD EPYC)."]}}